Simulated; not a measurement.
{"title": "Further dissociation, on bare Ta(110): first SiMe₃(NMe₂) dissociates at its bond to NMe₂; and in this step the fragment gives Me to the face", "sort": "further dissociation", "process": "Steps of this sort occur in an inhibitor's adsorption for area-selective deposition. These molecules and this surface are one of many combinations that were calculated for comparison, and need not be a working process.", "equation": "SiMe₃* → SiMe₂* + Me*", "notation": "A star marks what is bound to the surface. Me is methyl and NMe₂ is dimethylamido.", "surface": "bare Ta(110), carrying the product of SiMe₃(NMe₂) → SiMe₃* + NMe₂*. Its Si atom is bonded to three Ta of the face's own", "molecules": ["SiMe₃(NMe₂), (dimethylamino)trimethylsilane (DMATMS)"], "series": [{"series": "on several surfaces: first SiMe₃(NMe₂) dissociates at its bond to NMe₂; and in this step the fragment gives Me to the face", "what_changes": "the surface", "here": "bare Ta(110)"}], "method": {"slab": "The slab was cut from the bulk crystal, with 4 atomic layers. The lowest 2 are held at the bulk's places. The cell has r²SCAN+rVV10's own lattice constants. For this record DFT relaxed all but the 32 held atoms of the slab's 86 (Ta₆₄SiC₅H₁₅N), in a periodic cell of 11.41 by 11.41 Å at 109° (1.23 nm²) that is 25 Å high.", "dft": "Plane-wave PAW DFT in our DFT code, with a cutoff of 510 eV (around which the plane waves fade out), a 3×3 mesh of k-points shifted from Γ by 0.5 and 0.5 of a step, Gaussian smearing of 0.2 eV and a dipole correction. Structures were converged on r²SCAN+rVV10's own forces, to 0.03 eV/Å unless a doubt says otherwise, by our optimiser, in which a learned potential only chooses the next point. Each energy is then a single point with a search for lower electronic states, magnetic ones included. The values in rev-vdW-DF2 and RPBE are such single points on r²SCAN+rVV10's structures, and not those methods' own minima or saddles. RPBE has no dispersion term, so can put a state that dispersion binds, as it does a large adsorbed molecule, far too high.", "search": "Paths were searched with the potential PET-MAD (PET-MAD-S 1.6, learned from r²SCAN without spin), with D3(BJ) added. From 9 choices of reacting atoms it relaxed 323 poses with the bonds half made, tried to climb from 52 of them to saddles, and drove the bonds from 30 other starts, and found 39 paths, repeats included. The choices were of these sorts: towards a Ta atom bonded to one C, one Si and ten Ta; towards a Ta atom bonded to ten Ta; towards a Ta atom bonded to one Si and ten Ta. A second learned potential made 162 further searches for saddles. 8 of the lowest paths were then tried in DFT. A path, or another reaction altogether, may exist.", "zero_point_terms": "They are harmonic, from the vibrations of 16 atoms at and around the reacting bonds, with all the others held. Each is for r²SCAN+rVV10's own states, and needn't suit a method whose value is between others.", "warnings": "The optimiser's points go through the program's interface for dynamics, which can warn of a trajectory's energy whenever the search jumps to an unrelated structure. A real change of electronic state at a given structure shows against its single point, and is then listed as a doubt."}, "known_errors": ["This sort of step hasn't been checked against measurements. Where 17 of our saddles' energies from the gas were set against experiments, mostly for small molecules on silicon and metals, r²SCAN+rVV10 was off by 0.38 eV on average (70% of their mean size), and too low in 16. On the same structures the error was 0.30 eV (55%) in rev-vdW-DF2, 0.28 eV (51%) in RPBE.", "In 97 random steps of this kind, searched with one potential, a second search with twice the tries found a path more than 0.1 eV lower, or one with no barrier, in 16, where barriers averaged 0.9 eV. Three slower ones hadn't ended, and neither search can find a mechanism that wasn't among its routes.", "On our structures, mostly of non-metals, VASP's single points repeated 133 of r²SCAN+rVV10's barriers to 0.008 eV on average (1% of their mean size), and 159 reaction energies to 0.012 eV (1%). A finer k-mesh moved such values by under 0.01 eV on average (under 1%), and by 0.17 eV at most.", "Energies are electronic ones, extrapolated to no smearing, with no zero-point, thermal or entropy terms and no spin–orbit coupling. They hold for this slab and coverage, and the slab's size wasn't varied for this case."], "reacting_bonds": {"where_the_product's_search_began": "towards a Ta atom bonded to one C, one Si and ten Ta", "bonds_to_break": ["Si65–C74"], "pairs_that_the_search_drew_together": ["C74–Ta49"]}, "outcome": "No path for this step was found, so the barrier is unknown. One search ended thus: “The search hadn't ended after 397 DFT calculations.” The surface after the step is the product that the potential put first, relaxed by DFT. The lowest product found is another.", "values": [{"quantity": "barrier", "definition": "No path was found.", "eV": null}, {"quantity": "reaction energy", "definition": "The energy of the surface after the step less that of the surface before the step. It's negative where the step releases energy.", "eV": {"r²SCAN+rVV10": -0.51, "rev-vdW-DF2": -0.44, "RPBE": -0.25}, "agreement": "The slab's 2 methods with dispersion agree on the sign, and span 0.07 eV, or 14% of r²SCAN+rVV10's value. RPBE, without dispersion, has the same sign as r²SCAN+rVV10.", "zero_point_term_to_add_eV": {"r²SCAN+rVV10": -0.05}}, {"quantity": "reaction energy to the lowest product found", "definition": "The same equation's energy, to the lowest product of a separate search over sites and conformers, which a learned potential proposed and DFT relaxed. No path to that product was calculated. This case's series take this value. Its route or site, before it relaxed: towards a Ta atom bonded to ten Ta. In it Si65 is bonded to C70, C74, Ta61, Ta60, Ta64 and Ta57; C66 is bonded to H68, H67, H69, Ta64, Ta63 and Ta52.", "eV": {"r²SCAN+rVV10": -0.72, "rev-vdW-DF2": -0.57, "RPBE": -0.45}, "agreement": "The slab's 2 methods with dispersion agree on the sign, and span 0.15 eV, or 21% of r²SCAN+rVV10's value. RPBE, without dispersion, has the same sign as r²SCAN+rVV10."}], "states": {"about": "All of these are r²SCAN+rVV10's, unless a key names another method. An atom's number is its place in the cell, and a bonded neighbour is any atom within about 1.3 times the sum of the covalent radii, which at a saddle can be a mere contact. Energies count from the surface before the step, with any arriving gas far away. A d band's centre is taken from 10 eV below the Fermi level to 5 eV above. The dipole is the whole cell's, and is positive where its positive end is on top.", "in_order": [{"state": "the surface before the step", "is": "a minimum", "energy_eV": 0.0, "lengths_Å": {"Si65–C74": 1.9, "C74–Ta49": 4.36}, "bonded_neighbours_Å": {"Ta49": "H72 2.19, C70 2.69, Si65 2.79, 10 Ta at 2.82 to 3.37", "Si65": "C74 1.90, C70 1.93, C66 1.93, Ta61 2.74, Ta64 2.79, Ta49 2.79", "C74": "H75 1.09, H77 1.09, H76 1.10, Si65 1.90"}, "bader_charges_e": {"Ta49": 0.15, "Si65": 1.64, "C74": -0.71}, "work_function_eV": 3.69, "d_band_centres_from_the_fermi_level_eV": {"Ta49": 0.53}, "dipole_e_Å": 0.9}, {"state": "the surface after the step", "is": "a minimum", "energy_eV": -0.51, "lengths_Å": {"Si65–C74": 4.77, "C74–Ta49": 2.36}, "bonded_neighbours_Å": {"Ta49": "C74 2.36, 10 Ta at 2.79 to 3.30", "Si65": "C70 1.90, C66 1.93, Ta52 2.57, Ta63 2.63, Ta64 2.99, Ta51 3.04", "C74": "H75 1.10, H76 1.11, H77 1.12, Ta49 2.36, Ta61 2.43, Ta50 2.52"}, "bader_charges_e": {"Ta49": 0.17, "Si65": 0.78, "C74": -0.66}, "work_function_eV": 3.76, "dipole_e_Å": 0.86, "other_bonds_since_the_reactants": "Ta50–C74, Ta51–Si65, Ta52–Si65, Ta61–C74, Ta61–H77, Ta63–Si65, Ta63–C66 and Ta63–H67 formed, and Ta49–Si65, Ta49–C70, Ta49–H72, Ta61–Si65, Ta64–C66 and Ta64–H67 parted"}]}, "structures": {"about": "Positions in Å of the reacting groups and the atoms that hold them, with the vacuum along +z. The slab is periodic in its plane, so two bonded atoms may be printed a cell apart. The minima and saddles are r²SCAN+rVV10's.", "the surface before the step": "Ta49 3.81 5.38 13.06; Ta50 2.75 8.00 13.01; Ta51 5.76 -0.01 12.98; Ta52 4.79 2.65 12.88; Ta61 1.00 5.36 12.88; Ta63 2.88 0.01 12.86; Ta64 1.87 2.69 13.06; Si65 2.22 4.48 15.17; C66 2.21 2.63 15.71; C70 3.94 5.14 15.74; C74 1.03 5.28 16.41; H75 0.96 6.36 16.27; H76 1.39 5.08 17.43; H77 0.03 4.86 16.31", "the surface after the step": "Ta49 3.84 5.39 12.90; Ta50 6.64 -2.72 13.10; Ta51 5.67 0.02 13.05; Ta52 4.79 2.76 12.88; Ta61 0.95 5.38 12.95; Ta63 2.80 -0.03 13.02; Ta64 1.92 2.71 12.89; Si65 3.79 1.53 14.90; C66 2.43 0.38 15.67; C70 4.51 2.26 16.50; C74 2.48 6.11 14.69; H75 2.57 7.07 15.23; H76 3.29 5.48 15.13; H77 1.54 5.67 15.12"}, "run_times": ["search for the lowest product with the learned potential PET-MAD and D3(BJ), 2 runs (86 atoms): 218 to 338 s each on 16 vCPUs (Intel Xeon).", "first guesses at the step's saddles with the learned potential PET-MAD and D3(BJ), 3 runs (86 atoms): 189 to 331 s each on 16 vCPUs (AMD EPYC, Intel Xeon).", "relaxations with a learned potential, and not DFT, 2 runs (86 atoms): 7 to 48 s each on one shared H100.", "checks of the proposed structures with the learned potential PET-MAD and D3(BJ), 4 runs (86 atoms): 17 to 126 s each on 8 vCPUs (AMD EPYC, Intel Xeon).", "r²SCAN+rVV10 relaxation in our DFT code, with the learned potential PET-MAD choosing the steps, 11 runs (64 to 86 atoms): 187 to 4,606 s each on 16 vCPUs (AMD EPYC, Intel Xeon, Intel Xeon 6975P-C).", "r²SCAN+rVV10 single point in our DFT code, with a search for lower electronic states, 11 runs (64 to 86 atoms): 1,110 to 7,137 s each on 16 vCPUs (AMD EPYC, AMD EPYC 9755, Intel Xeon, Intel Xeon 6975P-C).", "r²SCAN+rVV10 relaxation of a molecule in our DFT code, with the learned potential PET-MAD choosing the steps (22 atoms): 36 s on 8 vCPUs (AMD EPYC).", "r²SCAN+rVV10 single point of a molecule in our DFT code, with a search for lower electronic states (22 atoms): 35 s on 8 vCPUs (AMD EPYC).", "search for the step's paths with the learned potential PET-MAD and D3(BJ), 2 runs (86 atoms): 3,282 to 3,341 s each on 16 vCPUs (AMD EPYC).", "searches for saddles and their ends with a learned potential, and not DFT, 6 runs (86 atoms): 13 to 138 s each on one shared H100.", "turning groups about their bonds, with no energies, 2 runs: 2 to 3 s each on 4 vCPUs (AMD EPYC, Intel Xeon).", "r²SCAN+rVV10 search for saddles and their ends in our DFT code, with the learned potential PET-MAD choosing the steps, 2 runs (86 atoms): 54,011 to 54,103 s each on 16 vCPUs (AMD EPYC, Intel Xeon).", "rev-vdW-DF2 single point in our DFT code, with a search for lower electronic states, 3 runs (86 atoms): 1,063 to 2,364 s each on 16 vCPUs (Intel Xeon, Intel Xeon 6975P-C).", "RPBE single point in our DFT code, with a search for lower electronic states, 3 runs (86 atoms): 624 to 1,521 s each on 16 vCPUs (AMD EPYC, Intel Xeon).", "r²SCAN+rVV10 force constants by finite differences in our DFT code, 2 runs (86 atoms): 6,491 to 10,248 s each on 16 vCPUs (AMD EPYC, Intel Xeon)."]}